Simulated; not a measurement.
{"formula": "BaLa2CrO5", "space_group": "Immm", "property": "lattice thermal conductivity", "of": {"temperature_K": 300}, "method": {"name": "harmonic phonons by finite displacements in r²SCAN+U", "program": "Our DFT code for the forces and phonopy 4.13 for the interpolation, with our own scripts for the force constants and sums", "known_error": "In our tests of r²SCAN, 11 of 136 crystals with a measured structure had an imaginary mode, and in 7 crystals whose lowest mode was at 20i to 73i cm⁻¹, VASP's lay within 9 cm⁻¹ of it."}, "notes": ["Its magnetic state has less symmetry than its space group, as has any distortion that comes with it, which can split modes, and where it makes two kinds of one named point, the softer is listed.", "Wavevectors q are in the reciprocal axes of the conventional cell.", "The remaining notes are on the crystal's structure and ground state.", "In our tests on oxides, the gap in r²SCAN with a U missed measured ones by 0.5 eV on average, and was about as often too wide as too narrow.", "r²SCAN+U can choose the wrong magnetic order, or give one to a crystal that really has none."], "caution": "Some of these results are doubtful; see the notes after them.", "values": {"conductivity_W_per_m_K": null}, "structure": {"cell": {"a": 3.87, "b": 6.067, "c": 12.182}, "sites": [["Ba", "2a", 0, 0, 0], ["La", "4j", 0.5, 0, 0.2956], ["Cr", "2c", 0.5, 0.5, 0], ["O", "2d", 0.5, 0, 0.5], ["O", "8l", 0, 0.2446, 0.3545]], "relaxed_in": "r²SCAN+U (U = 1 eV on Cr)", "starting_structure": "a guess, made by putting other elements into a structure that a learned potential had relaxed, and scaling its cell"}, "ground_state": {"method": "r²SCAN+U", "program": "our DFT code", "energy_above_hull_meV_per_atom": 112, "magnetic_order": "antiferromagnetic"}, "notes_on_the_results": {"notes": ["No conductivity was calculated, since the Boltzmann equation needs every phonon to be real.", "With so small a gap the electrons are smeared by 0.15 eV, as a metal's are, which can put some of them across it.", "There are imaginary modes at 4 of the 6 wavevectors that were calculated. The lowest calculated mode is 159i cm⁻¹ at the zone-boundary point q = (0, 0, 1). It has 78% of its kinetic energy on O and 22% on La. O moves furthest. So the crystal would distort at 0 K, unless zero-point motion prevents it. Heat can make such a structure stable, which harmonic phonons can't show.", "The remaining notes are on the crystal's structure and ground state.", "The lowest calculated mixture of competing phases rests on the fitted energy of Cr, with which that metal's compounds are usually off by 0.1 eV for each of its atoms, and seldom by over 0.3. Alloys and other metal-rich compounds of Cr are left out in r²SCAN+U, and one of them might lower the mixture."]}, "run_times": {"this_property": ["Our DFT code, r²SCAN+U single point, 80 runs (spin-polarised): from 25 s (18 atoms, 216 k-points) to 1.9 min (36 atoms, 108 k-points) on 16 vCPUs (AMD EPYC), summing to 1.7 h.", "phonopy, phonon spectrum and thermal properties from given force constants (9 atoms): 2 s on 4 vCPUs (AMD EPYC).", "phonopy, phonon density of states from given force constants (9 atoms): 1 s on 4 vCPUs (AMD EPYC).", "Together these used 27 vCPU-hours."]}}